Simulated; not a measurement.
{"material": "amorphous SiO₂/largely crystalline HfO₂ with an oxide layer of Yb", "family": "dipole layers between amorphous silica and largely crystalline hafnia", "design": {"dopant": "Yb", "codopant": null, "share": 50}, "added_cations_1e14_per_cm2": {"Yb": 7.26}, "method": "Learned potentials made this structure. NEP89 quenched the two films, and PET-MAD relaxed them, and then, with every mass set to 25 u, melted the middle of the stack at 5000 K, held it at 3200 K for 4.5 ps, cooled it to 1400 K in 9 ps and then to 100 K, and relaxed it. r²SCAN in VASP at 420 eV (PAW, Γ point, dipole correction) then relaxed it for up to 12 steps, towards 0.12 eV/Å. Atoms tagged 0 stayed where the potentials put them, and those tagged 2 moved as one body. A threshold shift is the vacuum step of a blank, which is the same stack with a layer of HfO₂, less this stack's. The learned potential is poor for open 4f shells, so it melted Lu in place of Yb, and only the DFT relaxation tells the two apart. There Yb is trivalent, with its 4f electrons held in the core, so their levels are left out of the gap. Our DFT code has no PAW file of Eu, Gd or Yb with 4f in the core, so VASP calculated these cells. The undoped ones are our DFT code's.", "check_against_measurements": "This method missed its check: for six elements, differences between mean shifts were 0.32 V off, where 0.25 was allowed and predicting no change gives 0.44. That supports a large change's direction, and not its size. The other quantities are unchecked. No measured shift was compared for Yb.", "limits": "There is no silicon channel, gate metal or fixed charge, and the layer was put at the interface by hand. The potentials have no explicit long-range electrostatics. PET-MAD's energies favour large dipoles more than r²SCAN's do, so it probably exaggerates differences between layers. The slab's free faces can set its gap. The melt's height is fixed by an assumed volume for each oxide, which the added thickness mostly repeats.", "note": "This is one small glass. Its step scatters from glass to glass by 0.6 to 1.2 V, depending on the layer, so only the mean of many is a prediction. A state's shares are of its weight inside VASP's PAW spheres, and another division would give other shares.", "zero_of_the_shifts": "The blank only adds HfO₂ to HfO₂, which should shift nothing, yet its vacuum step lies 0.26 ± 0.05 V from that of the stack with no layer, for an unknown cause. So the zero of these shifts is unsure by about that much, and those from the blank were mostly more negative than the measured ones.", "threshold_shift_of_all_cells_V": {"mean": -0.272, "standard_error": 0.088, "cells": 127, "mean_from_the_stack_with_no_layer": -0.004}, "r2SCAN": {"vacuum_step_hafnia_less_silica_eV": -0.117, "slab_gap_eV": 4.03, "highest_filled_state_shares": {"Si": 0.0, "O": 0.85, "Hf": 0.05, "Yb": 0.1}, "lowest_empty_state_shares": {"Si": 0.13, "O": 0.37, "Hf": 0.07, "Yb": 0.43}, "threshold_shift_V": -1.363, "largest_force_left_eV_per_angstrom": 0.259, "dopants": {"Yb": {"effective_coordination_number": 4.94, "oxygen_bond_angstrom": 2.188, "share_of_its_oxygens_on_Si": 0.47, "share_of_its_oxygens_on_Hf": 0.66}}, "Si_O_Si_bridges": 42, "oxygens_on_one_Si": 12, "O_O_bonds": 0}, "structure_from_the_learned_potentials": {"cell_angstrom": [10.5, 10.5, 29.0], "elements": "Si O Si O O O O O O Si O O Si O O O Si O O O Si O O O Si O O O O O Si O Si Si Si Si Si Si O O O O O Si Si O O O Si O O Si O Si Si O O Si O Si O O O O Si O O O O O Si O O Hf O O O O O O O O Hf Hf O Hf O O Hf O O O O O O O O O Hf Hf Hf Hf Hf Hf Hf O Hf O O O O O Hf Hf Hf Hf O O O Hf O O O Hf O O O Hf O O O O O Hf Hf O O O O Hf O Hf O O Yb Yb O O O O Yb Yb Yb Yb O O O O O O O O Yb Yb", "tags": "00101001100001000111111100000101000011100011011011010110011001000110111021122122111211212121211222121211122111121121221122221122221212211212122111111111111111111111", "positions_angstrom": [[4.132, 8.754, 5.894], [2.688, 8.373, 5.192], [8.67, 9.656, 12.516], [7.721, 10.191, 6.255], [10.367, 2.038, 12.638], [3.812, 10.216, 6.502], [1.936, 1.716, 6.013], [3.938, 2.743, 10.198], [5.187, 1.155, 12.353], [5.612, 3.394, 6.606], [0.353, 2.418, 8.102], [10.269, 0.332, 6.608], [8.254, 7.881, 8.43], [9.495, 2.941, 10.276], [8.756, 3.938, 7.865], [3.432, 5.638, 8.312], [9.342, 2.672, 8.696], [0.932, 4.269, 11.626], [9.883, 6.438, 11.479], [2.765, 8.933, 12.309], [3.612, 9.118, 10.951], [6.592, 3.22, 13.261], [3.876, 2.848, 13.856], [1.449, 6.222, 9.928], [0.407, 1.832, 6.564], [3.043, 1.366, 8.282], [9.001, 9.326, 8.412], [4.945, 4.82, 6.183], [0.233, 7.231, 5.514], [1.831, 6.354, 12.626], [9.237, 6.753, 5.952], [3.37, 7.975, 9.818], [8.638, 3.799, 6.238], [2.546, 6.866, 8.937], [3.883, 5.871, 6.757], [1.753, 7.31, 6.04], [0.888, 5.91, 11.416], [5.277, 2.111, 13.68], [2.985, 0.096, 10.517], [9.83, 2.774, 5.737], [2.514, 5.866, 5.862], [5.71, 3.415, 8.21], [8.408, 4.994, 16.832], [9.332, 3.666, 16.381], [7.04, 8.724, 6.036], [7.548, 5.572, 12.058], [0.19, 3.531, 17.364], [8.46, 1.379, 8.218], [5.512, 2.79, 9.706], [1.461, 1.945, 10.618], [4.424, 7.41, 6.782], [8.334, 6.871, 11.443], [5.634, 8.903, 5.232], [6.316, 4.499, 12.128], [0.26, 2.839, 11.304], [9.16, 6.843, 7.575], [8.917, 5.226, 5.524], [2.866, 1.575, 9.856], [7.956, 7.302, 9.912], [3.354, 1.25, 6.714], [6.888, 8.104, 7.558], [10.074, 9.704, 11.748], [7.098, 3.296, 5.941], [4.581, 2.198, 6.202], [8.854, 0.055, 7.368], [5.715, 3.23, 18.133], [5.221, 9.409, 11.03], [1.863, 7.658, 7.659], [4.913, 5.174, 12.388], [6.357, 3.738, 10.686], [6.019, 0.317, 11.252], [8.114, 7.74, 5.29], [9.293, 1.574, 23.753], [6.917, 1.62, 18.654], [8.73, 2.165, 16.078], [6.484, 1.572, 23.804], [9.294, 5.076, 23.751], [5.449, 8.474, 19.42], [1.554, 3.323, 21.992], [4.049, 8.573, 23.754], [2.954, 8.682, 20.094], [5.926, 8.603, 16.476], [9.604, 10.351, 19.611], [0.088, 10.321, 23.38], [8.215, 10.478, 18.172], [6.881, 4.951, 18.436], [4.044, 1.579, 23.749], [8.565, 8.25, 16.519], [7.921, 1.574, 22.281], [1.149, 9.996, 14.395], [4.085, 6.822, 21.795], [0.176, 8.328, 19.456], [9.3, 8.575, 23.754], [8.221, 1.488, 20.225], [2.914, 5.052, 20.084], [4.041, 5.077, 23.755], [6.483, 5.072, 23.805], [4.079, 3.33, 21.795], [7.1, 8.758, 18.053], [5.338, 6.823, 23.38], [10.055, 9.227, 15.559], [2.672, 5.074, 22.279], [9.62, 3.43, 19.725], [4.896, 6.919, 15.823], [4.288, 6.762, 19.569], [6.804, 3.324, 21.991], [0.091, 6.823, 23.376], [3.117, 10.306, 17.878], [5.693, 0.115, 18.002], [0.094, 5.252, 19.439], [0.189, 1.722, 19.728], [9.33, 3.322, 21.797], [9.292, 6.866, 19.756], [4.276, 3.311, 19.653], [7.921, 5.074, 22.28], [4.334, 10.308, 19.646], [9.333, 10.322, 21.796], [1.234, 5.074, 23.802], [7.71, 6.858, 18.531], [1.752, 8.721, 18.224], [1.234, 1.572, 23.808], [6.49, 8.575, 23.806], [6.807, 10.322, 21.988], [5.333, 3.324, 23.378], [8.168, 5.025, 20.192], [6.012, 1.236, 9.882], [6.809, 6.825, 21.994], [5.341, 10.322, 23.379], [1.557, 10.324, 21.992], [4.084, 10.32, 21.797], [5.27, 6.13, 17.672], [9.334, 6.825, 21.794], [2.799, 6.921, 18.146], [2.676, 8.575, 22.28], [2.67, 1.574, 22.281], [2.947, 1.483, 20.061], [5.476, 1.557, 20.066], [1.56, 6.825, 21.986], [1.145, 8.183, 16.422], [0.084, 3.322, 23.38], [3.227, 5.988, 15.024], [7.925, 8.574, 22.282], [1.24, 8.572, 23.803], [3.818, 8.594, 15.156], [1.264, 0.101, 12.429], [4.697, 10.252, 16.096], [8.808, 10.328, 14.021], [5.458, 5.074, 19.951], [5.755, 1.217, 14.919], [10.116, 7.652, 14.418], [1.793, 5.039, 18.177], [8.48, 6.405, 15.194], [2.02, 7.878, 14.295], [3.181, 4.769, 13.368], [8.195, 3.222, 18.408], [8.061, 8.12, 12.447], [8.25, 8.716, 20.141], [7.539, 0.103, 11.755], [0.403, 10.334, 17.915], [2.942, 3.3, 18.103], [6.434, 6.313, 14.855], [9.492, 4.159, 14.785], [8.607, 2.187, 14.03], [1.679, 1.581, 18.254]]}, "structure_after_r2SCAN": {"cell_angstrom": [10.5, 10.5, 29.0], "elements": "Si O Si O O O O O O Si O O Si O O O Si O O O Si O O O Si O O O O O Si O Si Si Si Si Si Si O O O O O Si Si O O O Si O O Si O Si Si O O Si O Si O O O O Si O O O O O Si O O Hf O O O O O O O O Hf Hf O Hf O O Hf O O O O O O O O O Hf Hf Hf Hf Hf Hf Hf O Hf O O O O O Hf Hf Hf Hf O O O Hf O O O Hf O O O Hf O O O O O Hf Hf O O O O Hf O Hf O O Yb Yb O O O O Yb Yb Yb Yb O O O O O O O O Yb Yb", "tags": "00101001100001000111111100000101000011100011011011010110011001000110111021122122111211212121211222121211122111121121221122221122221212211212122111111111111111111111", "positions_angstrom": [[4.132, 8.754, 5.894], [2.688, 8.373, 5.192], [8.802, 9.68, 12.494], [7.721, 10.191, 6.255], [10.411, 1.924, 12.534], [3.812, 10.216, 6.502], [1.936, 1.716, 6.013], [3.976, 2.735, 10.205], [5.241, 1.21, 12.314], [5.612, 3.394, 6.606], [0.353, 2.418, 8.102], [10.269, 0.332, 6.608], [8.254, 7.881, 8.43], [9.497, 2.932, 10.268], [8.756, 3.938, 7.865], [3.432, 5.638, 8.312], [9.342, 2.672, 8.696], [0.957, 4.234, 11.546], [9.952, 6.426, 11.543], [2.798, 8.853, 12.164], [3.689, 9.105, 10.861], [6.717, 3.343, 13.109], [4.141, 2.82, 14.029], [1.485, 6.271, 9.978], [0.407, 1.832, 6.564], [3.043, 1.366, 8.282], [9.001, 9.326, 8.412], [4.945, 4.82, 6.183], [0.233, 7.231, 5.514], [1.934, 6.235, 12.672], [9.237, 6.753, 5.952], [3.46, 7.988, 9.706], [8.638, 3.799, 6.238], [2.546, 6.866, 8.937], [3.883, 5.871, 6.757], [1.753, 7.31, 6.04], [0.956, 5.872, 11.46], [5.538, 2.207, 13.586], [3.049, 0.097, 10.485], [9.83, 2.774, 5.737], [2.514, 5.866, 5.862], [5.71, 3.415, 8.21], [8.94, 5.263, 16.309], [9.739, 3.83, 16.008], [7.04, 8.724, 6.036], [7.565, 5.659, 11.954], [0.699, 3.716, 16.841], [8.46, 1.379, 8.218], [5.546, 2.818, 9.709], [1.489, 1.923, 10.564], [4.424, 7.41, 6.782], [8.425, 6.92, 11.438], [5.634, 8.903, 5.232], [6.339, 4.615, 12.064], [0.285, 2.806, 11.265], [9.16, 6.843, 7.575], [8.917, 5.226, 5.524], [2.906, 1.58, 9.847], [8.019, 7.371, 9.934], [3.354, 1.25, 6.714], [6.888, 8.104, 7.558], [10.106, 9.676, 11.572], [7.098, 3.296, 5.941], [4.581, 2.198, 6.202], [8.854, 0.055, 7.368], [6.428, 3.564, 17.58], [5.289, 9.434, 10.988], [1.863, 7.658, 7.659], [4.902, 5.189, 12.405], [6.34, 3.858, 10.62], [6.091, 0.337, 11.242], [8.114, 7.74, 5.29], [10.011, 1.906, 23.172], [7.667, 1.92, 17.955], [8.818, 2.406, 16.013], [7.202, 1.904, 23.222], [10.012, 5.409, 23.17], [6.086, 8.807, 19.019], [2.272, 3.655, 21.411], [4.767, 8.905, 23.173], [3.593, 9.025, 19.574], [6.317, 8.688, 16.184], [10.249, 10.69, 19.061], [0.806, 10.653, 22.799], [8.966, 10.653, 17.486], [7.572, 5.247, 18.044], [4.762, 1.911, 23.168], [8.895, 8.409, 16.079], [8.639, 1.906, 21.699], [1.471, 10.142, 14.267], [4.803, 7.154, 21.214], [0.858, 8.766, 19.058], [10.017, 8.907, 23.173], [8.8, 1.619, 19.605], [3.632, 5.426, 19.465], [4.759, 5.409, 23.174], [7.201, 5.404, 23.224], [4.796, 3.662, 21.213], [7.67, 9.043, 17.648], [6.056, 7.155, 22.799], [10.5, 9.477, 15.528], [3.39, 5.407, 21.697], [10.464, 3.888, 19.159], [5.226, 7.075, 15.602], [5.008, 7.028, 19.098], [7.522, 3.656, 21.41], [0.808, 7.156, 22.795], [3.761, 10.616, 17.384], [6.398, 0.353, 17.471], [0.842, 5.701, 18.694], [0.828, 2.048, 19.142], [10.048, 3.654, 21.216], [10.004, 7.224, 19.194], [4.973, 3.625, 19.064], [8.638, 5.406, 21.699], [5.042, 10.668, 19.124], [10.051, 10.654, 21.215], [1.952, 5.406, 23.22], [8.311, 7.15, 18.126], [2.424, 9.03, 17.822], [1.951, 1.904, 23.226], [7.208, 8.907, 23.225], [7.525, 10.655, 21.407], [6.051, 3.656, 22.797], [9.01, 5.404, 19.674], [6.105, 1.281, 9.891], [7.527, 7.157, 21.412], [6.059, 10.654, 22.797], [2.275, 10.656, 21.411], [4.801, 10.652, 21.216], [5.887, 6.285, 17.326], [10.051, 7.157, 21.213], [3.634, 7.369, 17.561], [3.394, 8.907, 21.699], [3.388, 1.906, 21.7], [3.619, 1.833, 19.497], [6.135, 1.894, 19.405], [2.278, 7.157, 21.405], [1.445, 8.157, 16.295], [0.802, 3.654, 22.799], [3.386, 5.962, 15.156], [8.643, 8.906, 21.7], [1.958, 8.904, 23.222], [4.145, 8.684, 14.853], [1.296, 0.06, 12.263], [5.194, 10.335, 15.704], [9.071, 10.4, 13.946], [6.204, 5.328, 19.557], [6.398, 1.339, 14.63], [10.528, 7.92, 14.194], [2.562, 5.48, 17.377], [8.756, 6.756, 14.761], [2.242, 7.927, 14.158], [3.263, 4.696, 13.514], [8.899, 3.597, 18.087], [8.204, 8.122, 12.53], [8.908, 9.058, 19.564], [7.588, 0.088, 11.797], [1.07, 10.604, 17.287], [3.565, 3.641, 17.531], [6.675, 6.425, 14.546], [9.857, 3.928, 14.365], [8.632, 2.134, 13.947], [2.343, 1.908, 17.7]]}, "run_times": ["melt and quench of 2 cells with the learned potential PET-MAD, 64 runs (164 atoms): 2,050 to 5,884 s each on 4 vCPUs (AMD EPYC, Intel Xeon).", "r²SCAN relaxation in VASP, 128 runs (164 atoms): 921 to 14,231 s each on 16 vCPUs (AMD EPYC, Intel Xeon).", "HSE06 single point in VASP, 4 runs (164 atoms): 1,206 to 1,840 s each on 16 vCPUs (AMD EPYC)."]}